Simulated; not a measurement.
{"formula": "BiCuO2", "space_group": "P6_3/mmc", "property": "point defect", "of": {"defect": "Bi vacancy"}, "method": {"name": "r²SCAN supercell at one k-point, searched from several starting structures in PBEsol, corrected for its size, and set against HSE06's band edges", "program": "VASP 6.6.1, with our DFT code for the band edges and the permittivity, and pydefect 0.10.1 for the correction"}, "notes": ["The band edges are HSE06's, by our DFT code, 1.5 eV apart. Aligned by the mean electrostatic potential, HSE06's valence-band top lies 0.67 eV below r²SCAN's, and its conduction-band bottom 0.22 eV above r²SCAN's, whose gap is 0.59 eV with the supercell's settings. These values leave out spin–orbit coupling, which narrows the ground state's gap by 0.37 eV. Unless it is said below, a deep level stays put while those edges move, so its depth changes by that edge's shift.", "The remaining notes are on the crystal's structure and ground state.", "r²SCAN binds monovalent Cu in oxides too weakly against divalent Cu and the metal, by about 0.1 eV for each Cu atom in our test against measurement. So it makes Cu₂O unstable against CuO and Cu, though the real one is stable.", "r²SCAN puts Cu's and Ag's filled d levels too high, so such a compound's gap is typically 0.8 to 1.5 eV too narrow, and can close.", "With spin–orbit coupling a gap in r²SCAN is usually too narrow, so it needn't be nearer the real one than the gap without."], "caution": "Some of these results are doubtful; see the notes after them.", "values": {"stable_charges": null, "transition_levels": null, "formation_energy_with_fermi_level_at_valence_band_top_eV": null, "formation_energy_with_fermi_level_in_mid_gap_eV": null}, "structure": {"cell": {"a": 3.721, "c": 11.479}, "sites": [["Bi", "2a", 0, 0, 0], ["Cu", "2c", "1/3", "2/3", 0.25], ["O", "4f", "1/3", "2/3", 0.0931]], "relaxed_in": "r²SCAN", "starting_structure": "a calculated one from the Alexandria database"}, "ground_state": {"method": "r²SCAN", "program": "our DFT code", "energy_above_hull_meV_per_atom": 142, "magnetic_order": "none"}, "notes_on_the_results": {"notes": ["Charges from +1 to −3 were calculated, in a supercell of 56 atoms whose images lie 9.8 Å apart. There, at one mean-value k-point, away from Γ, VASP relaxed nine defect structures with PBEsol, and then, with r²SCAN, the best at each charge that the defect held. A relaxation stops, often at its first step in the second functional, once it is predicted to gain under 4 meV more in the first or 8 meV in the second, and that gain is counted. One that runs out of steps may have up to 50 meV left. The size correction (after Kumagai and Oba) uses a static permittivity of 9 to over 200 by axis.", "The defect's levels aren't settled, since at a charge of −1, −2 and −3 the whole cell rearranged. Started from the same rearrangement, the perfect supercell falls by 1.08 eV in PBEsol, so at the search's rough settings the crystal itself isn't stable.", "These further numbers aren't settled. States at a charge of −1, −2 and −3 aren't counted, since the whole cell rearranged. If they are counted, then by r²SCAN's own states, at −1, −2 and −3, the charge is −3 throughout the gap, the uncounted state at a charge of −1 misses being stable by 0.03 eV and the uncounted state at a charge of −2 misses being stable by 0.04 eV. A carrier in a wide orbital is counted from its band edge there, and moves with it from r²SCAN to HSE06. The energy of so spread a hole depends on the cell. At its one k-point, the perfect crystal's highest filled level lies 0.16 eV below the valence-band top. A rearranged cell's energy may include the 1.08 eV that the perfect supercell gains too. The formation energy in mid-gap is then −0.25 eV, under the conditions of growth that favour the defect most.", "The remaining notes are on the crystal's structure and ground state.", "Another structure of this formula, one from the Materials Project in space group P2_1/m, lies 92 meV per atom below the crystal."], "on_the_method": {"known_error": "This sort of defect wasn't checked systematically, but donors' levels deeper than 0.1 eV were 0.4 eV from measured ones on average, and anion vacancies' 0.6 eV; formation energies were 0.5 eV off for Schottky and Frenkel pairs, nearly all in halides, and a like calculation of neutral oxygen vacancies was 0.8 eV off."}}, "run_times": {"this_property": ["Our DFT code, r²SCAN single point (8 atoms, 72 k-points): 5 s on 4 vCPUs (AMD EPYC).", "Our DFT code, HSE06 single point with band energies (8 atoms, 147 k-points, bands at 2 k-points): 47 s on 16 vCPUs (AMD EPYC).", "Our DFT code, r²SCAN single point with band energies (8 atoms, 192 k-points, bands at 4 k-points): 6 s on 4 vCPUs (AMD EPYC).", "Our DFT code, r²SCAN DFPT Γ-point phonons, permittivity and Born charges with their ground state (8 atoms, 147 k-points, further k-points of its own for the field's response): 27 s on 16 vCPUs (AMD EPYC).", "Our DFT code, r²SCAN DFPT Γ-point phonons with their ground state (8 atoms, 576 k-points): 45 s on 16 vCPUs (AMD EPYC).", "pydefect, finite-size charge corrections, 16 runs: 3 to 6 s each on 4 vCPUs, summing to 60 s.", "Its runs, timed or not, include those on the perfect crystal, and any on an element, but not those behind its hull of competing phases."]}}